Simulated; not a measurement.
{"formula": "Ni3Rh", "space_group": "C2/m", "property": "magnetic ground state among collinear orders", "method": {"name": "r²SCAN", "program": "dft", "known_error": "On metals of V to Ni other than oxides and halides in our tests, it told rightly whether a magnet has a net moment or is an antiferromagnet in 82 of 96, made strong magnets' net moments 14% too large on average, and gave moments to 13 of 22 that have no magnetic order. Its competing phases and elements may have used any of our builds. Put on one zero, their energies agreed within 0.13 meV per atom in nine of ten, but about one magnetic run in fifty ended in another state."}, "notes": ["The moments are spins alone, and a site's is that within a sphere whose radius is about 0.4 of its atom's shortest bond.", "A label such as Ni1 counts that element's sites, in the structure's order.", "Moments that are too large can reverse the polarisation's sign, as they do in iron.", "In our tests r²SCAN made most magnetic metals' net moments too large, a few by over half. A weak moment can be several times too large, and even a large one may not be real."], "caution": "Some of these results are doubtful; see the notes after them.", "values": {"magnetic_order": "ferromagnetic", "kind_of_order_is_decided_in_this_method": true, "net_moment_μB_per_formula_unit": 3.19, "magnetisation_T": 0.81, "site_moments_μB": {"Ni1": 0.81, "Ni2": 0.92, "Rh": 0.79}, "spin_polarisation_at_fermi_level_percent": -66, "list_of_orders": [{"order": "parallel spins", "energy_meV_per_magnetic_atom": 0}, {"order": "spins opposed in none of the Ni2–Ni2 pairs at 2.49 Å and half of the Ni1–Ni2 pairs at 2.51 Å (0.4 to 0.8 μB on Ni and 0.1 μB on Rh)", "energy_meV_per_magnetic_atom": 64}, {"order": "spins opposed in all of the Ni2–Ni2 pairs at 2.49 Å and none of the Ni1–Ni2 pairs at 2.51 Å (0.5 μB on Ni and no moment on Rh)", "energy_meV_per_magnetic_atom": 85}]}, "structure": {"cell": {"a": 8.384, "b": 2.563, "c": 4.367, "beta": 100.49}, "sites": [["Ni", "2a", 0, 0, 0], ["Ni", "4i", 0.252, 0, 0.7569], ["Rh", "2d", 0, 0.5, 0.5]], "relaxed_in": "r²SCAN", "starting_structure": "a calculated one from the Alexandria database"}, "ground_state": {"method": "r²SCAN", "program": "dft", "energy_above_hull_meV_per_atom": 17}, "notes_on_the_results": {"notes": ["By their coarse meshes of k-points, the list's energies can be several meV off.", "The polarisation is averaged over about 0.1 eV, and is negative since it favours the minority spin.", "Another structure of this formula, one built by analogy with a form of RhPt₃, in space group I4/mmm, lies 15 meV per atom below the crystal.", "This is the lowest state found from 13 collinear starts. The list's distances and energies, per Ni or Rh atom, are from rougher runs with fewer k-points, on the structure relaxed from parallel spins. With the two compared states relaxed and with the full k-points, the best other state lies 63 meV per Ni or Rh atom higher. The list leaves out further states, from +89 up.", "The ground state leaves out spin–orbit coupling, which is strong on Rh, and can change or remove the moments, and with them the order and any gap."]}}